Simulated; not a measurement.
{"formula": "Ba2SiO4", "space_group": "Pnma", "property": "point defect", "of": {"defect": "P on Si's site"}, "method": {"name": "DD-RSH-CAM supercell at one k-point, with the atoms relaxed from where r²SCAN left them after a search in PBEsol, and corrected for its size, with r²SCAN's changes of energy in a larger supercell of 112 atoms", "program": "VASP 6.6.1, with our DFT code for the band gap and the permittivities, and pydefect 0.10.1 for the correction", "known_error": "Seventeen donors' levels were 0.19 eV from measured ones on average, but the six deeper than 0.1 eV were 0.4 off and the worst 1.7; those tests had no larger supercell and no relaxation in the hybrid."}, "notes": ["Charges from +1 to −1 were calculated, in a supercell of 56 atoms whose images lie 9.5 Å apart. There, at one mean-value k-point, away from Γ, VASP relaxed 15 defect structures with PBEsol, and then, with r²SCAN, the best at each charge that the defect held. A relaxation stops, often at its first step in the second functional, once it is predicted to gain under 4 meV more in the first or 8 meV in the second, and that gain is counted. One that runs out of steps may have up to 50 meV left. The size correction (after Kumagai and Oba) uses a static permittivity of 12.5 to 18.2 by axis.", "Only the nearest neighbours are listed, so longer bonds may be left out.", "In our tests on nine oxides of Zn, Cd or main-group metals, DD-RSH-CAM's gap was always wider than the measured one, by 0.7 eV on average. So this gap may be too wide, and levels may lie nearer one edge or both than is given.", "The remaining notes are on the crystal's structure and ground state.", "The gap in r²SCAN is typically 20 to 30% too narrow, by our tests."], "caution": "Some of these results are doubtful; see the notes after them.", "structure": {"cell": {"a": 7.521, "b": 5.802, "c": 10.257}, "sites": [["Ba", "4c", 0.0086, 0.25, 0.1943], ["Ba", "4c", 0.3389, 0.25, 0.9155], ["Si", "4c", 0.272, 0.25, 0.5794], ["O", "4c", 0.1941, 0.25, 0.4291], ["O", "4c", 0.4885, 0.25, 0.584], ["O", "8d", 0.1929, 0.0189, 0.6498]], "relaxed_in": "r²SCAN", "starting_structure": "a calculated one from the Materials Project"}, "values": {"host_band_gap_eV": 8.21, "stable_charges": null, "transition_levels": [{"charges": "+1/-1", "above_valence_band_eV": null, "below_conduction_band_eV": null}]}, "ground_state": {"method": "r²SCAN", "program": "our DFT code", "energy_above_hull_meV_per_atom": 0, "magnetic_order": "none"}, "notes_on_the_results": {"notes": ["VASP then relaxed the perfect cell and three of the defect's structures in DD-RSH-CAM, on the same lattice. The perfect cell's atoms moved by up to 0.06 Å, which gained 0.24 eV, and the defect's structures were given the same moves beforehand. The valence-band top is the perfect cell's highest level, moved by r²SCAN's step from its k-point to the true top. The gap of 8.21 eV is DD-RSH-CAM's by our DFT code on r²SCAN's structure, plus the 0.03 eV by which relaxing widened it at the cell's k-point. DD-RSH-CAM's share of exact exchange falls from 100% at short range to 30% at long range, which is the inverse of the crystal's electronic permittivity, and is half way between at 0.3 Å.", "With r²SCAN, VASP also relaxed the states that are stable or nearly so in a larger supercell, of 112 atoms whose images lie 12.7 Å apart, and corrected them likewise. That changed their energies by −0.01 eV at +1 and −0.03 eV at −1. DD-RSH-CAM wasn't run in that cell, and its energies at those charges are given the same changes.", "As the Fermi level rises through the gap, the defect's charge seems to go from +1 to −1. (+1/−1) isn't settled: at a charge of 0, the search for a trapped electron found only one that has at most a quarter of its orbital on any one atom, and whose depth this method can't give. Such a carrier can still be a small polaron that one atom shares with its neighbours. By r²SCAN or r²SCAN+rVV10, with the self-interaction taken out, most that we examined had over two thirds of their orbital on seven atoms. Whatever that state's energy, the charges +1 and −1 cross 6.75 eV above the valence-band top and 1.46 eV below the conduction-band bottom, so the donor level is at least that deep. The charge of −1 may not be stable at all, since the state at a charge of 0 may lie lower.", "Counting from the valence-band top, the study from r²SCAN's energies, in HSE06's gap of 6.4 eV, has (+1/−1) unsettled at 5.33 eV.", "At a charge of +1, it has 4 O at 1.52 Å, where Si had 4 O at 1.62 Å. At a charge of −1, it has 3 O at 1.57 Å, where Si had 4 O at 1.62 Å (of which 1 O is now 3.09 Å away), and lies 1.0 Å off the site.", "The defect's own relaxation in DD-RSH-CAM gained 0.02 eV at +1 and 0.14 eV at −1.", "These further numbers aren't settled. A state at a charge of 0 isn't counted, since a carrier is held only weakly or loosely, and a distortion that wasn't calculated might trap it. If it is counted, then by DD-RSH-CAM's own states, at +1, 0 and −1, the metastable (+1/0) lies 0.48 eV below the conduction-band bottom, and the uncounted state at a charge of 0 misses being stable by 0.98 eV."]}, "run_times": {"this_property": ["Our DFT code, r²SCAN DFPT permittivity and Born charges with their ground state (28 atoms, 24 k-points, further k-points of its own for the field's response): 16 s on 16 vCPUs (AMD EPYC).", "Our DFT code, RPA@r²SCAN dielectric matrix at one q-point with its ground state (28 atoms, 2 k-points, 1,867 empty bands, 150 eV screening cutoff): 66 s on 16 vCPUs (AMD EPYC).", "Our DFT code, DD-RSH-CAM single point (28 atoms, 18 k-points): 56 s on 16 vCPUs (AMD EPYC 9R45).", "Our DFT code, DD-RSH-CAM's screened stand-in single point with band energies (28 atoms, 18 k-points, bands at 7 k-points): 2.6 min on 16 vCPUs (AMD EPYC).", "Our DFT code, r²SCAN single point (28 atoms, 24 k-points): 45 s on 4 vCPUs (AMD EPYC 7571).", "Our DFT code, HSE06 single point with band energies (28 atoms, 18 k-points, bands at 7 k-points): 2.0 min on 16 vCPUs (AMD EPYC 9R45).", "Our DFT code, r²SCAN single point with band energies (28 atoms, 54 k-points, bands at 4 k-points): 20 s on 4 vCPUs (Intel Xeon 6975P-C).", "Our DFT code, r²SCAN DFPT Γ-point phonons, permittivity and Born charges with their ground state (28 atoms, 24 k-points, further k-points of its own for the field's response): 4.1 min on 4 vCPUs (Intel Xeon 6975P-C).", "pydefect, finite-size charge corrections, 25 runs: 2 to 3 s each on 4 vCPUs, summing to 64 s.", "Its runs, timed or not, include those on the perfect crystal, and the semilocal search for the defect's structures."]}}